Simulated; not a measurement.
{"formula": "Ge", "space_group": "Fd-3m", "property": "point defect", "of": {"defect": "Br on Ge's site"}, "method": {"name": "DD-RSH-CAM supercell at one k-point, with the atoms relaxed from where r²SCAN left them after a search in PBEsol, and corrected for its size, with r²SCAN's changes of energy in a larger supercell of 128 atoms", "program": "VASP 6.6.1, with our DFT code for the band gap and the permittivities, and pydefect 0.10.1 for the correction", "known_error": "This sort of defect wasn't checked systematically, but donors' levels deeper than 0.1 eV were 0.4 eV from measured ones on average, and anion vacancies' 0.2 eV; those tests had no larger supercell and no relaxation in the hybrid. This method failed a later check on impurities in Ge, which was that check's only host with a gap under 1 eV. It missed 3 of 7 measured levels, and we allowed at most a fifth. With each missed one put at a band edge, it was off by 30% of the gap on average, and a guess of mid-gap by 38%. That leaves out 23 more, which it hadn't settled or hadn't been run for."}, "notes": ["Only the nearest neighbours are listed, so longer bonds may be left out."], "caution": "Some of these results are doubtful; see the notes after them.", "structure": {"origin_choice": 2, "cell": {"a": 5.673}, "sites": [["Ge", "8a", 0.125, 0.125, 0.125]], "relaxed_in": "r²SCAN", "starting_structure": "a measured one from the Crystallography Open Database"}, "values": {"host_band_gap_eV": 0.69}, "ground_state": {"method": "r²SCAN", "program": "our DFT code", "energy_above_hull_meV_per_atom": 0, "magnetic_order": "none"}, "notes_on_the_results": {"notes": ["Charges from +3 to −3 were calculated, in a supercell of 54 atoms whose images lie 12.0 Å apart. There, at one mean-value k-point, away from Γ, VASP relaxed 28 defect structures with PBEsol, and then, with r²SCAN, the best at each charge that the defect held. A relaxation stops, often at its first step in the second functional, once it is predicted to gain under 4 meV more in the first or 8 meV in the second, and that gain is counted. One that runs out of steps may have up to 50 meV left. The size correction (after Kumagai and Oba) uses a static permittivity of 17.5. Across a direct gap of only 0.37 eV that permittivity may be too large, and so the correction too small.", "VASP then relaxed the perfect cell and seven of the defect's structures in DD-RSH-CAM, on the same lattice. The perfect cell's atoms hardly moved. The valence-band top is the perfect cell's highest level, moved by r²SCAN's step from its k-point to the true top, and the gap of 0.7 eV is DD-RSH-CAM's by our DFT code. DD-RSH-CAM's share of exact exchange falls from 100% at short range to 6% at long range, which is the inverse of the crystal's electronic permittivity, and is half way between at 0.4 Å.", "With r²SCAN, VASP also relaxed the states that are stable or nearly so in a larger supercell, of 128 atoms whose images lie 16.0 Å apart, and corrected them likewise. That changed their energies by +0.07 eV at +2, +0.15 eV at +1, +0.13 eV at 0, +0.42 eV at −1, +0.35 eV at −2 and +0.41 eV at −3. DD-RSH-CAM wasn't run in that cell, and its energies at those charges are given the same changes. A still larger cell might move a level by up to as much again, either way.", "As the Fermi level rises through the gap, the defect's charge goes from +2 to +1, then 0, then −1. (+2/+1) lies 0.08 eV above the valence-band top and 0.61 eV below the conduction-band bottom. (+1/0) lies 0.49 eV above the valence-band top and 0.19 eV below the conduction-band bottom. (0/−1) lies 0.52 eV above the valence-band top and 0.17 eV below the conduction-band bottom.", "Counting from the valence-band top, the study from r²SCAN's energies, in HSE06's gap of 0.8 eV, has (+2/+1) at 0.02 eV; (+1/0) at 0.36 eV; (0/−1) at 0.38 eV; (−1/−2) at 0.64 eV. That puts (+2/+1) 0.74 eV, (+1/0) 0.41 eV, (0/−1) 0.38 eV and (−1/−2) 0.12 eV below HSE06's conduction-band bottom. Not all of that study's levels are settled.", "At a charge of +2, with one unpaired electron and 64% of the atoms' spin on two Ge and one Br, it has 4 Ge at 2.67 to 2.88 Å, where Ge had 4 Ge at 2.46 Å. At a charge of +1, it has 4 Ge at 2.70 to 2.76 Å, where Ge had 4 Ge at 2.46 Å. At a charge of 0, with one unpaired electron, it has 4 Ge at 2.61 to 3.10 Å, where Ge had 4 Ge at 2.46 Å, and lies 0.9 Å off the site. At a charge of −1, it has 2 Ge at 2.47 Å, where Ge had 4 Ge at 2.46 Å (of which 2 Ge are now 3.09 to 3.12 Å away), and lies 1.4 Å off the site.", "At a charge of −3 it can rearrange, but the best such structure that was found misses being stable by 0.56 eV where it comes nearest: it has 3 Ge at 2.53 to 3.08 Å, where Ge had 4 Ge at 2.46 Å (of which 1 Ge is now 3.09 Å away), and lies 1.5 Å off the site, and one Ge atom has moved 1.1 Å away from the defect's site.", "The defect's own relaxation in DD-RSH-CAM gained 0.00 eV at +3, 0.00 eV at +2, 0.01 eV at +1, 0.03 eV at 0, 0.01 eV at −1, 0.02 eV at −2 and 0.01 eV at −3.", "At a charge of 0 the defect can capture a hole from the valence-band top, which frees 0.49 eV. The atoms then move, by 8.8 amu^½ Å in mass-weighted distance, and give 0.23 eV to phonons, so the emission peaks at 0.27 eV. By the forces that set off that motion, the phonons' mean energy is 15 meV, and so the Huang–Rhys factor is 15. That makes the band 0.14 eV wide at half its height in the cold, and 0.26 eV at 300 K. The two states' parabolas cross 0.08 eV up, which is the classical barrier to capture without light. Any error in DD-RSH-CAM's gap passes into these energies. Stiff modes rule the phonons' mean energy, and far softer ones the atoms' motion, so that Huang–Rhys factor can't be trusted. This hybrid's light wasn't checked against measurement.", "That near the valence-band top, and at so high a charge, (+2/+1) may not lie in the gap at all, given the error of the correction for the cell's size.", "The charge 0 is stable by only 0.02 eV, which is within this method's error, so it may not be stable at all.", "The functionals r²SCAN, HSE06 and DD-RSH-CAM agree that this defect can turn positive (a donor level) or negative (an acceptor level), but not on its charges: in r²SCAN and DD-RSH-CAM it is stable at a charge of +2, +1, 0 and −1; in HSE06 at +2, +1 and −1. A level counts here however deep it is, and needn't dope the crystal. Further charges may be stable in r²SCAN and HSE06. Of the levels that can be compared, (0/−1) differs most: r²SCAN and DD-RSH-CAM put it 49% and 75% of the way up their gaps, and differ by 26% of the gap. These results aren't independent: each hybrid starts from r²SCAN's structures and spins and tries no other charge, and r²SCAN takes HSE06's band edges.", "Across a series of dopants on Ge's site in this crystal, r²SCAN, HSE06 and DD-RSH-CAM mostly agree on the trend of the levels that all three give as values. Among 17 dopants, 51 pairs of those levels have the same charges and lie at least 5% of the gap apart in some functional, and all three put 48 of these pairs in the same order. That leaves out any level that one of them doesn't settle, on which they may agree less. On whether a dopant can turn positive, negative, both or neither anywhere in the gap, they agree for 21 of the 24 whose stable charges all three give.", "The remaining notes are on the crystal's structure and ground state.", "In r²SCAN, a gap as narrow as this crystal's is often half the real one, or less."]}, "run_times": {"this_property": ["Our DFT code, r²SCAN DFPT permittivity and Born charges with their ground state (2 atoms, 9×9×9 k-mesh, further k-points of its own for the field's response): 17 s on 4 vCPUs (Intel Xeon).", "Our DFT code, RPA@r²SCAN dielectric matrix at one q-point with its ground state (2 atoms, 2×2×2 k-mesh, 410 empty bands, 150 eV screening cutoff): 4 s on 4 vCPUs (Intel Xeon).", "Our DFT code, DD-RSH-CAM single point (2 atoms, 7×7×7 k-mesh): 5 s on 16 vCPUs (AMD EPYC).", "Our DFT code, DD-RSH-CAM's screened stand-in single point with band energies (2 atoms, 7×7×7 k-mesh, bands at 3 k-points): 13 s on 16 vCPUs (AMD EPYC).", "Our DFT code, r²SCAN single point (2 atoms, 6×6×6 k-mesh): 4 s on 4 vCPUs (Intel Xeon).", "Our DFT code, HSE06 single point with band energies (2 atoms, 7×7×7 k-mesh, bands at 3 k-points): 10 s on 16 vCPUs (AMD EPYC).", "Our DFT code, r²SCAN single point with band energies (2 atoms, 7×7×7 k-mesh, bands at 4 k-points): 5 s on 4 vCPUs (Intel Xeon).", "Our DFT code, r²SCAN DFPT Γ-point phonons, permittivity and Born charges with their ground state (2 atoms, 9×9×9 k-mesh, further k-points of its own for the field's response): 20 s on 4 vCPUs (Intel Xeon).", "pydefect, finite-size charge corrections, 44 runs: 2 to 4 s each on 4 vCPUs (AMD EPYC), summing to 1.8 min.", "Its runs, timed or not, include those on the perfect crystal, and the semilocal search for the defect's structures."]}}